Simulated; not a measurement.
{"formula": "KSmSe2", "space_group": "R-3m", "property": "effective masses", "method": {"name": "r²SCAN+rVV10 without spin–orbit coupling or phonons, as the bare bands' conductivity masses, averaged over each edge's carriers at 300 K", "program": "Our DFT code and BoltzTraP2 26.3.1", "known_error": "We have no test with 4f electrons in the core, and in our tests against HSE06 with spin–orbit coupling, r²SCAN's mean masses were 8% off for the electrons of 12 semiconductors and 13% off for the holes of nine, which were mostly too light."}, "notes": ["A carrier's mass is the harmonic mean over directions.", "The distance to the next band is the least at one k-point, among the states within 0.1 eV of the edge.", "Real 4f levels, which are left out, can lie within the gap, and then take the place of a band edge.", "Spin–orbit coupling splits a degenerate valence top, and can make the holes' density-of-states mass lighter.", "Coordinates of k are in the reciprocal axes of the conventional cell.", "The remaining notes are on the crystal's structure and ground state.", "Sm is calculated as trivalent, with its 4f electrons held in the core, so their moment and levels are left out. Its PAW file is pslibrary's, regenerated with an added f projector that was set by agreement with VASP.", "The gap in r²SCAN+rVV10 is usually too narrow, but the 4f levels that are left out, above all Pr's and Tb's, can really lie inside a wide gap, and make the real one narrower still."], "structure": {"cell": {"a": 4.254, "c": 22.691}, "sites": [["K", "3a", 0, 0, 0], ["Sm", "3b", 0, 0, 0.5], ["Se", "6c", 0, 0, 0.2373]], "relaxed_in": "r²SCAN+rVV10", "starting_structure": "a calculated one from the Materials Project"}, "values": {"electron_mass_mₑ": 0.52, "electron_masses_by_direction_mₑ": {"in the ab plane": 0.46, "along c": 0.72}, "electron_density_of_states_mass_mₑ": 1.3, "effective_density_of_conduction_states_at_300_K_per_cm3": 3.9e+19, "conduction_bottom_at": "zone-boundary point k = (0, 0.5, 1)", "distance_to_the_next_conduction_band_eV": 2.31, "hole_mass_mₑ": 0.71, "hole_masses_by_direction_mₑ": {"in the ab plane": 0.52, "along c": 2.8}, "hole_density_of_states_mass_mₑ": 1.4, "effective_density_of_valence_states_at_300_K_per_cm3": 4e+19, "valence_top_at": "Γ", "distance_to_the_next_valence_band_eV": 0.0}, "ground_state": {"method": "r²SCAN+rVV10", "program": "our DFT code", "energy_above_hull_meV_per_atom": 0, "magnetic_order_without_4f_moments": "none"}, "notes_on_the_results": {"notes": ["Two bands meet at the valence top."]}, "run_times": {"this_property": ["Our DFT code, r²SCAN+rVV10 single point with band energies, 6 runs (4 atoms, 81 k-points): from 7 s (bands at 58 k-points) to 17 s (bands at 320 k-points) on 4 vCPUs (AMD EPYC), summing to 75 s.", "BoltzTraP2, band interpolation and Boltzmann transport (4 atoms, 4 bands, 671 irreducible k-points): 45 s on 4 vCPUs (Intel Xeon).", "Together these used 8.0 vCPU-minutes."]}}